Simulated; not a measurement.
{"material": "amorphous SiO₂/largely crystalline HfO₂ with an oxide layer of 50% Ge and 50% Lu, at 10.9×10¹⁴ cations/cm²", "family": "thinner and thicker dipole layers between amorphous silica and largely crystalline hafnia", "design": {"dopant": "Ge", "codopant": "Lu", "share": 50, "cations": 12}, "added_cations_1e14_per_cm2": {"Ge": 5.44, "Lu": 5.44}, "method": "Learned potentials made this structure. NEP89 quenched the two films, and PET-MAD relaxed them, and then, with every mass set to 25 u, melted the middle of the stack at 5000 K, held it at 3200 K for 4.5 ps, cooled it to 1400 K in 9 ps and then to 100 K, and relaxed it. r²SCAN at 500 eV (PAW, Γ point, dipole correction) then relaxed it for up to 12 steps, towards 0.12 eV/Å. Atoms tagged 0 stayed where the potentials put them, and those tagged 2 moved as one body. The undoped stacks' and crystalline oxides' values were calculated beforehand in the DFT code, with the same PAW files. A threshold shift is the vacuum step of a blank, which is the same stack with a layer of HfO₂, less this stack's. The blank's layer has as many cations as this one. What HSE06 adds to the blank is taken from a blank with eight. No cell was tested for whether bonds still join the silica to the hafnia.", "check_against_measurements": "At this dose the method failed its check. With La, Al and Y, mean shifts from the blank were 0.37 V off, where predicting no shift gives 0.29, though the three came out in the measured order. From the stack with no layer, which wasn't the check's zero, they were 0.20 V off. The measured values were interpolated or scaled from other doses, and the other elements and quantities are unchecked at this one. No measured shift was compared for Ge. No measured shift was compared for Lu.", "limits": "There is no silicon channel, gate metal or fixed charge, and the layer was put at the interface by hand. The potentials have no explicit long-range electrostatics. PET-MAD's energies favour large dipoles more than r²SCAN's do, so it probably exaggerates differences between layers. The slab's free faces can set its gap. The melt's height is fixed by an assumed volume for each oxide, which the added thickness mostly repeats.", "note": "This is one small glass. Its step scatters from glass to glass by 0.6 to 1.2 V, depending on the layer, so only the mean of many is a prediction. A state's shares are as the DFT code divides it among the atoms, and another division would give other shares.", "zero_of_the_shifts": "The blank only adds HfO₂ to HfO₂, which should shift nothing, yet its vacuum step lies 0.41 ± 0.05 V from that of the stack with no layer, for an unknown cause. So the zero of these shifts is unsure by about that much, and those from the blank were mostly more negative than the measured ones. This layer's mean shift is negative from the blank and positive from the stack with no layer, so the calculation doesn't show which way it moves a threshold.", "threshold_shift_of_all_cells_V": {"mean": -0.181, "standard_error": 0.082, "cells": 127, "mean_from_the_stack_with_no_layer": 0.219}, "r2SCAN": {"vacuum_step_hafnia_less_silica_eV": -1.402, "slab_gap_eV": 3.695, "highest_filled_state_shares": {"O": 0.91, "Si": 0.03, "Hf": 0.0, "Lu": 0.06, "Ge": 0.0}, "lowest_empty_state_shares": {"O": 0.41, "Si": 0.0, "Hf": 0.57, "Lu": 0.01, "Ge": 0.02}, "threshold_shift_V": -0.315, "largest_force_left_eV_per_angstrom": 0.085, "dopants": {"Ge": {"effective_coordination_number": 3.95, "oxygen_bond_angstrom": 1.758, "share_of_its_oxygens_on_Si": 0.46, "share_of_its_oxygens_on_Hf": 0.33}, "Lu": {"effective_coordination_number": 5.39, "oxygen_bond_angstrom": 2.213, "share_of_its_oxygens_on_Si": 0.39, "share_of_its_oxygens_on_Hf": 0.43}}, "Si_O_Si_bridges": 38, "oxygens_on_one_Si": 20, "O_O_bonds": 0}, "structure_from_the_learned_potentials": {"cell_angstrom": [10.5, 10.5, 30.0], "elements": "O O Si O O O O O O Si Si Si Si O O Si O Si O O O Si Si O O Si O O Si O O O O Si O Si Si O O Si O O O O O O O O Si O O O Si O O O O Si Si Si Si O Si Si O O O O O Si O O Hf O O Hf O Hf Hf O O O Hf Hf O O Hf O Hf O Hf O O O Hf O Hf O O O O O Hf O O O O O O O O O O O O O O O O Hf O O Hf Hf O O O Hf O O Hf Hf O O O Hf O O Hf Hf O Hf Hf Hf O O O O O O O O O O O O Lu O Ge O O O Ge Ge Lu O Lu Lu Ge Lu O O O Lu Ge Ge O", "tags": "110010010100100011101110111010101001111001101001011001010110000100111010212121212121211122222212111112212222111211112111111211222211222212212122111111111111111111111111111111111", "positions_angstrom": [[1.752, 1.947, 10.067], [4.57, 8.694, 9.667], [0.344, 5.976, 5.985], [9.718, 9.804, 5.174], [2.611, 8.257, 11.254], [4.152, 6.838, 7.672], [7.251, 0.693, 5.058], [7.977, 4.148, 11.068], [0.529, 8.757, 7.292], [3.938, 9.127, 11.082], [0.458, 9.596, 8.664], [3.5, 6.407, 6.245], [2.275, 6.932, 12.057], [6.832, 5.11, 6.535], [0.654, 3.058, 7.717], [5.507, 4.121, 6.404], [7.109, 10.256, 9.534], [9.934, 7.786, 11.217], [7.771, 5.616, 8.852], [6.113, 8.684, 7.678], [3.978, 1.426, 9.003], [6.956, 1.02, 10.563], [7.681, 5.597, 10.444], [4.323, 5.068, 5.788], [9.837, 2.778, 9.836], [2.763, 0.695, 9.83], [5.812, 0.838, 11.618], [5.189, 3.599, 7.912], [0.533, 2.124, 9.018], [5.562, 2.706, 5.532], [3.897, 4.854, 18.119], [8.28, 10.356, 7.261], [7.4, 9.404, 15.071], [6.818, 10.139, 7.944], [4.544, 0.043, 5.142], [5.04, 2.649, 9.193], [6.034, 5.249, 14.23], [2.81, 7.252, 13.611], [10.2, 8.738, 9.851], [5.759, 1.071, 5.695], [3.595, 9.379, 7.292], [8.773, 2.783, 15.705], [8.306, 1.475, 11.332], [9.48, 6.137, 6.915], [6.553, 2.23, 9.529], [8.721, 3.647, 7.265], [3.735, 7.748, 5.283], [2.041, 9.814, 9.33], [0.486, 8.895, 5.658], [4.508, 3.466, 10.558], [8.715, 6.719, 10.941], [1.92, 6.02, 6.463], [4.563, 8.34, 8.096], [10.36, 2.994, 17.679], [1.916, 9.595, 5.213], [6.113, 5.979, 10.832], [0.292, 7.362, 5.089], [2.1, 2.529, 15.089], [6.007, 10.268, 15.183], [8.717, 0.44, 5.79], [3.476, 9.358, 5.664], [0.119, 4.393, 5.506], [10.071, 3.192, 6.5], [9.059, 2.913, 11.255], [9.642, 1.796, 5.788], [0.574, 0.648, 8.288], [3.431, 0.18, 11.227], [0.708, 6.781, 11.657], [9.467, 5.323, 16.623], [8.234, 5.179, 7.402], [4.935, 8.723, 12.286], [5.866, 0.78, 7.291], [6.627, 5.762, 23.415], [8.648, 5.242, 19.27], [4.878, 6.875, 23.124], [6.781, 6.798, 19.337], [6.626, 4.388, 24.888], [4.819, 4.07, 20.882], [1.38, 3.098, 24.516], [4.86, 10.323, 19.26], [3.129, 4.389, 24.886], [6.619, 0.291, 21.288], [8.379, 8.348, 24.511], [3.164, 1.434, 19.793], [1.381, 9.603, 22.929], [3.149, 2.852, 21.268], [8.429, 4.0, 20.87], [1.702, 2.766, 19.258], [3.127, 5.762, 23.413], [3.128, 9.638, 24.887], [10.128, 0.515, 23.411], [10.128, 4.391, 24.888], [3.129, 1.948, 24.942], [6.629, 7.198, 24.94], [1.287, 9.321, 20.755], [1.38, 4.352, 22.932], [10.16, 6.747, 19.759], [10.144, 5.46, 21.354], [6.623, 5.39, 17.793], [5.907, 0.035, 16.827], [1.236, 5.408, 19.281], [8.377, 4.353, 22.933], [8.379, 3.098, 24.515], [2.946, 8.19, 20.838], [10.128, 1.95, 24.94], [3.128, 7.197, 24.938], [4.878, 1.626, 23.125], [10.128, 7.201, 24.939], [1.101, 3.86, 15.199], [1.567, 6.378, 16.801], [3.232, 5.699, 11.536], [8.377, 9.602, 22.927], [6.444, 8.213, 17.775], [10.22, 2.971, 20.867], [0.94, 1.319, 15.327], [1.005, 8.074, 19.132], [8.378, 6.877, 23.124], [3.223, 5.373, 21.207], [6.547, 5.444, 21.028], [8.299, 3.965, 17.541], [3.192, 0.157, 21.316], [8.572, 7.905, 19.113], [10.368, 1.579, 19.343], [6.628, 0.512, 23.415], [5.658, 6.828, 14.042], [6.664, 2.94, 21.066], [10.128, 9.641, 24.881], [1.38, 8.348, 24.512], [4.878, 9.6, 22.93], [1.38, 1.629, 23.125], [8.343, 9.386, 20.801], [1.496, 4.146, 20.85], [4.879, 4.35, 22.93], [6.629, 1.948, 24.941], [6.629, 9.639, 24.886], [4.879, 8.346, 24.514], [9.694, 0.536, 17.437], [8.378, 1.629, 23.124], [3.128, 0.512, 23.416], [4.786, 8.993, 20.907], [1.378, 6.878, 23.123], [6.592, 1.488, 19.61], [10.127, 5.763, 23.416], [4.879, 3.097, 24.513], [6.441, 2.947, 17.44], [6.721, 8.196, 20.981], [4.815, 2.532, 19.415], [1.476, 0.285, 19.322], [5.373, 4.324, 12.97], [2.975, 2.712, 16.456], [5.851, 1.138, 14.431], [10.024, 0.286, 21.064], [3.513, 8.581, 17.485], [9.517, 8.071, 16.119], [4.877, 7.33, 19.591], [4.694, 9.259, 14.953], [1.762, 4.214, 17.362], [2.901, 2.267, 13.75], [5.033, 9.267, 17.733], [9.909, 3.253, 12.539], [8.34, 2.596, 19.201], [10.269, 6.383, 14.32], [10.107, 1.804, 16.313], [4.804, 4.976, 11.384], [4.785, 2.03, 12.956], [9.414, 8.58, 12.499], [8.486, 7.716, 14.128], [9.652, 4.296, 14.284], [5.298, 4.286, 17.218], [8.244, 9.364, 17.251], [10.061, 8.192, 21.203], [7.642, 5.364, 14.208], [7.905, 10.469, 19.142], [2.876, 7.014, 18.781], [4.394, 8.014, 13.794], [0.046, 6.637, 16.039], [5.252, 4.606, 15.485]]}, "structure_after_r2SCAN": {"cell_angstrom": [10.5, 10.5, 30.0], "elements": "O O Si O O O O O O Si Si Si Si O O Si O Si O O O Si Si O O Si O O Si O O O O Si O Si Si O O Si O O O O O O O O Si O O O Si O O O O Si Si Si Si O Si Si O O O O O Si O O Hf O O Hf O Hf Hf O O O Hf Hf O O Hf O Hf O Hf O O O Hf O Hf O O O O O Hf O O O O O O O O O O O O O O O O Hf O O Hf Hf O O O Hf O O Hf Hf O O O Hf O O Hf Hf O Hf Hf Hf O O O O O O O O O O O O Lu O Ge O O O Ge Ge Lu O Lu Lu Ge Lu O O O Lu Ge Ge O", "tags": "110010010100100011101110111010101001111001101001011001010110000100111010212121212121211122222212111112212222111211112111111211222211222212212122111111111111111111111111111111111", "positions_angstrom": [[1.75, 1.924, 10.067], [4.561, 8.669, 9.676], [0.344, 5.976, 5.985], [9.718, 9.804, 5.174], [2.558, 8.168, 11.194], [4.152, 6.838, 7.672], [7.251, 0.693, 5.058], [8.006, 4.149, 11.078], [0.529, 8.757, 7.292], [3.884, 9.052, 11.086], [0.458, 9.596, 8.664], [3.5, 6.407, 6.245], [2.162, 6.846, 11.983], [6.832, 5.11, 6.535], [0.654, 3.058, 7.717], [5.507, 4.121, 6.404], [7.102, 10.258, 9.527], [9.867, 7.775, 11.196], [7.8, 5.615, 8.865], [6.113, 8.684, 7.678], [3.959, 1.352, 8.97], [6.911, 0.996, 10.573], [7.623, 5.577, 10.453], [4.323, 5.068, 5.788], [9.822, 2.749, 9.818], [2.748, 0.661, 9.831], [5.791, 0.741, 11.635], [5.189, 3.599, 7.912], [0.536, 2.117, 9.016], [5.562, 2.706, 5.532], [3.691, 4.441, 18.008], [8.28, 10.356, 7.261], [7.256, 9.087, 15.106], [6.818, 10.139, 7.944], [4.544, 0.043, 5.142], [4.981, 2.613, 9.16], [5.87, 5.004, 14.182], [2.598, 7.159, 13.561], [10.149, 8.738, 9.835], [5.759, 1.071, 5.695], [3.595, 9.379, 7.292], [8.547, 2.441, 15.689], [8.261, 1.46, 11.321], [9.48, 6.137, 6.915], [6.48, 2.222, 9.576], [8.721, 3.647, 7.265], [3.735, 7.748, 5.283], [2.017, 9.784, 9.337], [0.486, 8.895, 5.658], [4.34, 3.427, 10.447], [8.552, 6.776, 11.01], [1.92, 6.02, 6.463], [4.563, 8.34, 8.096], [10.132, 2.562, 17.676], [1.916, 9.595, 5.213], [6.031, 5.852, 10.816], [0.292, 7.362, 5.089], [1.837, 2.071, 15.076], [5.864, 9.954, 15.233], [8.717, 0.44, 5.79], [3.476, 9.358, 5.664], [0.119, 4.393, 5.506], [10.071, 3.192, 6.5], [9.04, 2.876, 11.231], [9.642, 1.796, 5.788], [0.574, 0.648, 8.288], [3.397, 0.121, 11.237], [0.611, 6.704, 11.534], [9.289, 4.959, 16.639], [8.234, 5.179, 7.402], [4.815, 8.627, 12.342], [5.866, 0.78, 7.291], [6.425, 5.231, 23.43], [8.432, 4.796, 19.287], [4.676, 6.344, 23.139], [6.578, 6.36, 19.34], [6.424, 3.858, 24.902], [4.62, 3.562, 20.913], [1.178, 2.567, 24.53], [4.684, 9.856, 19.286], [2.927, 3.858, 24.901], [6.424, -0.219, 21.307], [8.177, 7.817, 24.526], [2.95, 0.962, 19.791], [1.179, 9.072, 22.944], [2.933, 2.341, 21.272], [8.213, 3.522, 20.867], [1.483, 2.293, 19.257], [2.925, 5.231, 23.428], [2.926, 9.108, 24.902], [9.926, -0.016, 23.426], [9.926, 3.86, 24.903], [2.926, 1.417, 24.957], [6.426, 6.667, 24.955], [1.087, 8.838, 20.762], [1.178, 3.822, 22.947], [9.963, 6.273, 19.774], [9.942, 4.955, 21.363], [6.451, 5.047, 17.73], [5.757, -0.325, 16.889], [1.049, 4.943, 19.297], [8.174, 3.822, 22.948], [8.177, 2.567, 24.53], [2.735, 7.69, 20.833], [9.926, 1.419, 24.954], [2.925, 6.666, 24.953], [4.676, 1.096, 23.14], [9.926, 6.67, 24.954], [0.893, 3.446, 15.218], [1.394, 5.958, 16.821], [3.153, 5.618, 11.522], [8.175, 9.072, 22.942], [6.241, 7.822, 17.818], [9.997, 2.48, 20.854], [0.618, 0.911, 15.2], [0.789, 7.616, 19.133], [8.176, 6.346, 23.139], [3.027, 4.853, 21.234], [6.336, 4.931, 21.015], [8.1, 3.562, 17.536], [2.991, -0.344, 21.313], [8.384, 7.455, 19.128], [10.134, 1.1, 19.331], [6.426, -0.019, 23.43], [5.388, 6.539, 13.973], [6.466, 2.425, 21.119], [9.926, 9.11, 24.896], [1.177, 7.817, 24.526], [4.676, 9.069, 22.945], [1.178, 1.098, 23.14], [8.16, 8.894, 20.823], [1.282, 3.651, 20.852], [4.677, 3.82, 22.945], [6.427, 1.417, 24.956], [6.427, 9.108, 24.901], [4.677, 7.815, 24.529], [9.465, 0.14, 17.397], [8.176, 1.098, 23.139], [2.926, -0.019, 23.431], [4.575, 8.494, 20.91], [1.176, 6.347, 23.138], [6.396, 1.001, 19.66], [9.925, 5.232, 23.431], [4.677, 2.566, 24.528], [6.239, 2.608, 17.388], [6.523, 7.71, 20.991], [4.624, 2.056, 19.428], [1.247, -0.183, 19.343], [5.24, 4.098, 12.898], [2.644, 2.147, 16.486], [5.701, 0.82, 14.474], [9.831, -0.213, 21.102], [3.314, 8.189, 17.498], [9.385, 7.728, 16.132], [4.67, 6.842, 19.593], [4.548, 8.946, 15.038], [1.555, 3.758, 17.36], [2.708, 1.87, 13.77], [4.838, 8.876, 17.719], [9.912, 3.134, 12.518], [8.099, 2.166, 19.194], [10.138, 6.069, 14.325], [9.857, 1.412, 16.269], [4.704, 4.858, 11.352], [4.633, 1.77, 13.011], [9.468, 8.527, 12.55], [8.469, 7.504, 14.06], [9.465, 4.001, 14.316], [5.137, 3.961, 17.143], [8.061, 8.94, 17.284], [9.873, 7.687, 21.233], [7.474, 5.15, 14.176], [7.796, 10.047, 19.192], [2.675, 6.567, 18.736], [4.217, 7.812, 13.778], [-0.12, 6.274, 16.068], [5.109, 4.271, 15.405]]}, "run_times": ["melt and quench of 2 cells with the learned potential PET-MAD, 64 runs (177 atoms): 4,263 to 6,006 s each on 4 vCPUs (AMD EPYC).", "r²SCAN relaxation, 127 runs (177 atoms): 154 to 1,325 s each on 16 vCPUs (AMD EPYC, Intel Xeon).", "HSE06 single point, 4 runs (177 atoms): 616 to 988 s each on 16 vCPUs (AMD EPYC, Intel Xeon).", "r²SCAN relaxation (177 atoms): 655 s on 16 vCPUs (Intel Xeon)."]}